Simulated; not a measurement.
{"formula": "As2Se3", "space_group": "P-1", "property": "point defect", "of": {"defect": "Ge on As's site", "site": ["As", "2i", 0.0573, 0.1292, 0.1643]}, "method": {"name": "r²SCAN+rVV10 supercell at one k-point, searched from several starting structures in PBEsol, corrected for its size, and set against HSE06's band edges", "program": "VASP 6.6.1, with our DFT code for the band edges and the permittivity, and pydefect 0.10.1 for the correction", "known_error": "Twenty donors' levels were 0.15 eV from measured ones on average, but the seven deeper than 0.1 eV were 0.4 off and the worst 1.4, and localised holes were up to 0.8 eV too deep; formation energies were 0.5 eV off for Schottky and Frenkel pairs, nearly all in halides, and a like calculation of neutral oxygen vacancies was 0.8 eV off."}, "notes": ["The remaining notes are on the crystal's structure and ground state.", "The gap in r²SCAN+rVV10 is typically 20 to 30% too narrow, by our tests."], "caution": "Some of these results are doubtful; see the notes after them.", "values": {"host_band_gap_eV": 1.9, "stable_charges": [0, -1], "further_charges_may_be_stable": true, "transition_levels": [{"charges": "0/-1", "above_valence_band_eV": 0.57, "below_conduction_band_eV": 1.33, "kind": "hole localised at the defect"}], "formation_energy_with_fermi_level_at_valence_band_top_eV": {"+1": 1.35, "0": 0.95, "-1": 1.53}, "formation_energy_with_fermi_level_in_mid_gap_eV": 0.58, "growth_for_these_energies": {"favours_the_defect": "most", "chemical_potentials_from_elements_at_0_K_eV": {"Ge": -0.61, "As": -0.07}, "in_equilibrium_with": ["solid As₄Se₄ from the Materials Project", "solid GeSe₂ from the Materials Project"]}, "unpaired_electrons": {"0": 1, "-1": 0}}, "structure": {"cell": {"a": 6.063, "b": 9.103, "c": 10.547, "alpha": 102.12, "beta": 102.63, "gamma": 89.73}, "sites": [["As", "2i", 0.0573, 0.1292, 0.1643], ["As", "2i", 0.1786, 0.8173, 0.3373], ["As", "2i", 0.3925, 0.6878, 0.6667], ["As", "2i", 0.3942, 0.3701, 0.8275], ["Se", "2i", 0.0545, 0.2848, 0.8804], ["Se", "2i", 0.0854, 0.0779, 0.3829], ["Se", "2i", 0.2316, 0.3792, 0.2438], ["Se", "2i", 0.2604, 0.4275, 0.6104], ["Se", "2i", 0.3219, 0.7824, 0.8853], ["Se", "2i", 0.4955, 0.881, 0.2551]], "relaxed_in": "r²SCAN+rVV10", "starting_structure": "a guess, made by putting other elements into another crystal's structure, and relaxing or resizing it with learned potentials"}, "ground_state": {"method": "r²SCAN+rVV10", "program": "our DFT code", "energy_above_hull_meV_per_atom": 21, "magnetic_order": "none"}, "notes_on_the_results": {"notes": ["Charges from +1 to −1 were calculated, in a supercell of 60 atoms whose images lie 11.0 Å apart. There, at one mean-value k-point, away from Γ, VASP relaxed eleven defect structures with PBEsol, and then, with r²SCAN+rVV10, the best at each charge that the defect held. A relaxation stops, often at its first step in the second functional, once it is predicted to gain under 4 meV more in the first or 8 meV in the second, and that gain is counted. One that runs out of steps may have up to 50 meV left. The size correction (after Kumagai and Oba) uses a static permittivity of 7.2 to 10.2 by axis. Of three sites it is on the one that is lowest at a charge of −1, by 0.04 and 0.06 eV in PBEsol. Its other charges were started only there, and on another site its levels may differ. Of the four sites that As has, only three were calculated.", "Aligned by the mean electrostatic potential, HSE06's valence-band top lies 0.22 eV below r²SCAN+rVV10's, and its conduction-band bottom 0.27 eV above r²SCAN+rVV10's, whose gap is 1.41 eV with the supercell's settings. Unless it is said below, a deep level stays put while those edges move, so its depth changes by that edge's shift.", "At the level (0/−1) the hole is localised on and around one Ge (one with 3 Se neighbours). Its energy is taken from the orbital that it empties, in the distorted cell with that orbital filled, since r²SCAN would spread it out, and moves with the valence-band top from r²SCAN to HSE06. In our tests holes that spread this far over their neighbours came out 0.2 to 0.3 eV too deep in a cell of the usual size. It isn't known whether the defect can turn positive, since no starting structure put a second hole into the first one's distortion.", "At a charge of −1, it has 3 Se at 2.52 Å, where As had 3 Se at 2.42 Å. At a charge of 0 the defect has the localised hole. 27% of its orbital is on one Ge, with 38% in all on three Se nearby. The Ge's 3 bonds to Se, of 2.52 Å, shorten by 0.09 Å. The Ge moves 0.24 Å relative to those neighbours.", "The following capture's numbers are only for information, and aren't settled, since the carrier is loosely trapped, and in GaN such a one's emission came out 0.8 eV too low. At a charge of 0 the defect can capture an electron from the conduction-band bottom, which frees 1.33 eV. The atoms then move, by 4.3 amu^½ Å in mass-weighted distance, and give 0.27 eV to phonons, so the emission peaks at 1.06 eV. Of that relaxation, 0.03 eV is the correction for the cell's size, mostly for the ions' polarisation beyond it. The motion and its forces are only those within the cell. By the forces that set off that motion, the phonons' mean energy is 23 meV, and so the Huang–Rhys factor is 12. That makes the band 0.18 eV wide at half its height in the cold, and 0.29 eV at 300 K. The two states' parabolas cross 1.1 eV up, which is the classical barrier to capture without light. Any error in HSE06's gap passes into these energies.", "With the Fermi level less than 0.38 eV below the conduction-band bottom its energy is below zero, so it would form until it had pushed the Fermi level back.", "At a charge of +1, where it isn't stable, the last carriers may be the band's own, which only so small a cell holds near the defect. Only the nearest neighbours are listed, so longer bonds may be left out.", "The remaining notes are on the crystal's structure and ground state.", "The crystal lies 21 meV per atom above another structure of this formula, a measured one (COD 9011471) in space group P2_1/c."]}, "run_times": {"this_property": ["Our DFT code, r²SCAN single point (20 atoms, 24 k-points): 25 s on 4 vCPUs (AMD EPYC).", "Our DFT code, r²SCAN single point (20 atoms, 72 k-points): 20 s on 16 vCPUs (AMD EPYC).", "Our DFT code, r²SCAN single point with band energies, 3 runs (20 atoms, 24 k-points): from 15 s (bands at 15 k-points) to 26 s (bands at 84 k-points) on 16 vCPUs (AMD EPYC), summing to 61 s.", "Our DFT code, HSE06 single point with band energies (20 atoms, 30 k-points, bands at 4 k-points): 6.8 min on 32 vCPUs (Intel Xeon).", "Our DFT code, r²SCAN single point with band energies (20 atoms, 45 k-points, bands at 4 k-points): 17 s on 16 vCPUs (Intel Xeon).", "Our DFT code, r²SCAN DFPT Γ-point phonons, permittivity and Born charges with their ground state (20 atoms, 36 k-points, further k-points of its own for the field's response): 4.5 min on 16 vCPUs (Intel Xeon).", "pydefect, finite-size charge corrections, 13 runs: 2 to 3 s each on 4 vCPUs (AMD EPYC), summing to 32 s.", "Its runs, timed or not, include those on the perfect crystal, and any on an element, but not those behind its hull of competing phases."]}}